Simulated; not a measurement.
{"formula": "Cu2WTe4", "space_group": "I-42m", "property": "second-order optical susceptibility", "method": {"name": "r²SCAN perturbation theory to third order, for the electrons at low frequency with the ions held, on the structure from r²SCAN+rVV10", "program": "The DFT code, with our own scripts for the figures over directions", "known_error": "In our tests on CdTe, ZnGeP₂, GaAs and ZnO, whose gaps in r²SCAN are under 1.5 eV, the largest entries were 1.2, 1.2, 1.35 and 3.2 times those measured with infrared light (ZnO's by Zu et al., arXiv:2304.14532), and a smaller entry was far rougher."}, "notes": ["The response has local fields but no excitons, and keeps r²SCAN's own gap, which is about 0.8 eV on its k-mesh, though a mesh can miss the band edges.", "d is half of χ⁽²⁾, in Voigt's notation with x, y and z along a, b and c. Symmetry, and Kleinman's at low frequency, gives the entries that aren't listed, and all change sign in the inverted crystal.", "A powder's d is Kurtz and Perry's root mean square over orientations, which ignores phase matching. The largest d is a size, without its sign.", "Copper's filled 3d levels lie too high in r²SCAN, which often makes the gap far too narrow, so the electrons' response may be several times too large.", "A direction in square brackets is a lattice vector's.", "The values leave out spin–orbit coupling.", "The remaining notes are on the crystal's structure and ground state.", "r²SCAN+rVV10 puts Cu's and Ag's filled d levels too high, so such a compound's gap is typically 0.6 to 1.1 eV too narrow, and can close.", "With spin–orbit coupling a gap in r²SCAN+rVV10 is usually too narrow, so it needn't be nearer the real one than the gap without."], "structure": {"cell": {"a": 5.728, "c": 11.866}, "sites": [["Cu", "4c", 0, 0.5, 0], ["W", "2a", 0, 0, 0], ["Te", "8i", 0.2509, 0.2509, 0.1326]], "relaxed_in": "r²SCAN+rVV10", "starting_structure": "a calculated one from the Alexandria database"}, "values": {"powder_d_pm_per_V": 113, "largest_d_with_pump_and_harmonic_polarised_alike_pm_per_V": 154, "light_polarised_for_that_d": "along [221]", "d_pm_per_V": {"d14": 133}, "refractive_indices_for_light_polarised": {"across c": 3.331, "along c": 3.077}, "miller_ratio_pm_per_V": 0.129}, "ground_state": {"method": "r²SCAN+rVV10", "program": "dft", "energy_above_hull_meV_per_atom": 34, "magnetic_order": "none"}, "notes_on_the_results": {"notes": ["Miller's ratio is the powder's d over the cube of the mean linear susceptibility. The run bounds its own numerical error at 0.30 pm/V in an entry of d.", "The remaining notes are on the crystal's structure and ground state.", "An estimate puts this formula's other structure higher. It rests on a stored DFT result in the DFT code's r²SCAN+rVV10."]}, "run_times": {"this_property": ["r²SCAN DFPT Raman tensors and χ⁽²⁾ with their ground state (7 atoms, 4×4×4 k-mesh, 9×9×9 k-mesh for the density and further k-points of its own for the field's response): 5.2 min on 16 vCPUs (Intel Xeon)."]}}